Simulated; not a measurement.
{"formula": "V4ZnAlC2", "space_group": "P-6m2", "property": "relaxed structure and formation energy", "method": {"name": "r²SCAN", "program": "dft", "known_error": "On alloys and other crystals with few anions or none in our tests, it missed measured formation enthalpies by 0.05 eV per atom and volumes by 1.5% on average. Its competing phases and elements may have used any of our builds. Put on one zero, their energies agreed within 0.13 meV per atom in nine of ten, but about one magnetic run in fifty ended in another state."}, "notes": ["A learned potential took the relaxation's first steps, and DFT finished it. No distortion of lower symmetry was looked for, except any that an order of spins or orbitals brings, so the crystal may be unstable against one.", "The hull is built from a list of measured and predicted phases of these elements, in the same method. Most of those were relaxed by a learned potential and then loosely by DFT, which in a few left the potential's cell as it was.", "In our tests the cohesive energies of 22 transition metals missed by 0.4 eV per atom on average, and a compound carries its elements' errors in proportion.", "The states at the Fermi level are averaged over about 0.1 eV.", "A label such as V1 counts that element's sites, in the structure's order.", "Our list of phases has no other structure of this formula, so none was compared."], "values": {"formation_energy_eV_per_atom": -0.505, "energy_above_hull_meV_per_atom": 12, "cohesive_energy_eV_per_atom": 5.38, "band_gap_eV": 0.0, "states_at_fermi_level_per_eV_per_atom": 0.63, "unenhanced_sommerfeld_coefficient_mJ_per_K2_per_mol_of_atoms": 1.49, "density_g_per_cm3": 5.61, "volume_Å3_per_atom": 11.85, "magnetic_order": "none", "dimensions_of_bonding": 3, "is_polar": false, "nearest_neighbours_Å": {"V–C": 1.99, "V–Al": 2.73, "V–Zn": 2.73}, "neighbours": {"V1": "3 C at 2.01 Å, 3 Al at 2.73 Å and 9 V (3 at 2.77 and 6 at 2.90 Å)", "V2": "3 C at 1.99 Å, 3 Zn at 2.73 Å and 9 V (3 at 2.77 and 6 at 2.90 Å)", "Zn": "6 V at 2.73 Å and 6 Zn at 2.90 Å [anticuboctahedron]", "Al": "6 V at 2.73 Å and 6 Al at 2.90 Å [anticuboctahedron]", "C": "6 V (3 at 1.99 and 3 at 2.01 Å) [CV₆ octahedron, angles 87 to 93°]"}, "lowest_mixture_of_other_formulas": [{"formula": "V2AlC", "space_group": "P6_3/mmc", "share_of_atoms": 0.375, "formation_energy_eV_per_atom": -0.59, "structure_is_from": "the Materials Project"}, {"formula": "V12Al3C8", "space_group": "P6_3/mcm", "share_of_atoms": 0.24, "formation_energy_eV_per_atom": -0.636, "structure_is_from": "the Materials Project"}, {"formula": "V2C", "space_group": "Pnma", "share_of_atoms": 0.219, "formation_energy_eV_per_atom": -0.572, "structure_is_by_analogy": true}, {"formula": "VZn3", "space_group": "Pm-3m", "share_of_atoms": 0.167, "formation_energy_eV_per_atom": -0.106, "structure_is_from": "the Materials Project"}], "energy_above_that_mixture_meV_per_atom": 12}, "structure": {"cell": {"a": 2.896, "c": 13.045}, "sites": [["V", "2g", 0, 0, 0.3341], ["V", "2h", "1/3", "2/3", 0.1653], ["Zn", "1a", 0, 0, 0], ["Al", "1d", "1/3", "2/3", 0.5], ["C", "2i", "2/3", "1/3", 0.2481]], "relaxed_in": "r²SCAN", "before_relaxation": {"source": "a calculated one from the Open Quantum Materials Database", "space_group": "P-6m2", "cell": {"a": 2.918, "c": 13.046}, "sites": [["V", "2g", 0, 0, 0.3343], ["V", "2h", "1/3", "2/3", 0.1665], ["Zn", "1a", 0, 0, 0], ["Al", "1d", "1/3", "2/3", 0.5], ["C", "2i", "2/3", "1/3", 0.2488]]}}, "notes_on_the_results": {"notes": ["Through its 3 C, each V shares edges with 3 V, and corners with 9 V (V–C–V 92 to 179°). That count leaves out Zn and Al.", "The formation energy is relative to bcc V, hcp Zn, fcc Al and graphite.", "The V₂C in the mixture lies 9 meV per atom below a measured form, which is in space group Pbcn (COD 1533881).", "No lower state came from starting with parallel or opposed spins."]}, "run_times": {"relaxation_and_ground_state": ["The learned potential PET-OMat, first guess at the structure, which DFT may not use (8 atoms): 9 s on 4 vCPUs (AMD EPYC).", "r²SCAN single point, 12 runs: from 15 s (8 atoms, 128 k-points, spin-polarised) to 53 s (16 atoms, 288 k-points, spin-polarised, light settings) on 4 vCPUs (Intel Xeon), summing to 5.8 min.", "r²SCAN single point, 4 runs (16 atoms, 288 k-points, spin-polarised, light settings): 9 to 32 s each on 16 vCPUs, summing to 89 s.", "r²SCAN relaxation (8 atoms, 507 k-points, 6 steps): 20 s on 4 vCPUs (Intel Xeon).", "r²SCAN single point with band energies (8 atoms, 588 k-points, bands at 192 k-points): 18 s on 4 vCPUs (Intel Xeon).", "Together these used 50 vCPU-minutes."]}}